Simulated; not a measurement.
{"formula": "LiLuCl4", "space_group": "P2/c", "property": "spin–orbit splittings at the band edges", "method": {"name": "r²SCAN with spin–orbit coupling", "program": "dft", "known_error": "In our tests on 11 semiconductors with no atom heavier than tellurium, r²SCAN's split-off energies were typically 5% under the measured ones (in Carrier and Wei, arXiv:cond-mat/0403409), while its gaps are usually too narrow, and its spin splittings have had only one test against measurement (Sakano et al., arXiv:1205.3005)."}, "notes": ["The bands, and so the gap, were made self-consistent with spin–orbit coupling, with no atom moved.", "The crystal has an inversion, which with time reversal keeps every level twofold, so no band's spins are split.", "Coordinates of k are in the reciprocal axes of the conventional cell.", "The remaining notes are on the crystal's structure and ground state.", "The gap of a halide in r²SCAN+rVV10 is typically 25 to 35% too narrow, by our tests."], "caution": "The crystal's structure or ground state is in some doubt; see the notes after the results.", "values": {"r²SCAN_gap_without_the_coupling_eV": 5.24, "r²SCAN_gap_with_the_coupling_eV": 5.22, "valence_top_at": "Γ", "conduction_bottom_at": "near k = (0.09, 0, 0.46)", "valence_spin_splitting_meV": 0, "valence_spin_splitting_coefficient_α_eV_Å": 0, "conduction_spin_splitting_meV": 0, "conduction_spin_splitting_coefficient_α_eV_Å": 0}, "structure": {"cell": {"a": 5.931, "b": 7.297, "c": 6.428, "beta": 91.3}, "sites": [["Li", "2e", 0, 0.1175, 0.25], ["Lu", "2f", 0.5, 0.658, 0.25], ["Cl", "4g", 0.2373, 0.1163, 0.5759], ["Cl", "4g", 0.2595, 0.387, 0.0783]], "relaxed_in": "r²SCAN+rVV10", "starting_structure": "a calculated one, made by putting other elements into a structure from the Materials Project or the Crystallography Open Database and relaxing it with the learned potential PET-OMat"}, "ground_state": {"method": "r²SCAN+rVV10", "program": "dft", "energy_above_hull_meV_per_atom": 5, "magnetic_order": "none"}, "notes_on_the_results": {"notes": ["Without the coupling, neither edge is a threefold level that lies clear of the other bands, so no split-off energy is given.", "The remaining notes are on the crystal's structure and ground state.", "The crystal's relaxation moved far from the starting structure."]}, "run_times": {"this_property": ["r²SCAN single point, 2 runs (12 atoms): 9 s (36 k-points) and 32 s (144 k-points) on 4 vCPUs (Intel Xeon).", "r²SCAN single point with band energies (12 atoms, 36 k-points, bands at 99 k-points): 6 s on 16 vCPUs (AMD EPYC).", "r²SCAN single point with band energies, 2 runs (12 atoms, 36 k-points): 13 s (bands at 31 k-points) and 13 s (bands at 20 k-points) on 4 vCPUs (Intel Xeon).", "r²SCAN+SOC single point with band energies (12 atoms, 36 k-points, with a search for the band edges over many further k-points): 20 s on 16 vCPUs (Intel Xeon).", "Together these used 11 vCPU-minutes."]}}